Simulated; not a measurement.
{"formula": "NbRh2Pt", "space_group": "P4/mmm", "property": "electric field gradients and quadrupole couplings", "method": {"name": "r²SCAN", "program": "dft", "known_error": "These runs use's own PAW data, which differ from the ground state's."}, "notes": ["The gradients are for atoms at rest. Vzz is the tensor's principal value of largest size. A coupling is the size of eQVzz/h, for the isotope's tabulated quadrupole moment Q (Stone, IAEA, INDC(NDS)-0833, 2021).", "Spin–orbit coupling is left out, which can move the gradients at and beside Pt. In our tests it moved some heavy elements' by next to nothing, and Bi's in Bi₂Se₃ by over half.", "We haven't compared a gradient at Pt with measurement, so the known error doesn't cover it."], "caution": "Some of these results are doubtful; see the notes after them.", "values": {"sites": {"Nb": {"Vzz_1e21_V_per_m2": 0.52, "asymmetry": 0.0, "isotope": "93Nb", "quadrupole_coupling_size_MHz": 4.03, "highest_NQR_line_MHz": 0.671}, "Rh": {"Vzz_1e21_V_per_m2": -3.08, "asymmetry": 0.29}, "Pt": {"Vzz_1e21_V_per_m2": -4.89, "asymmetry": 0.0, "Vzz_axis": "along c"}}}, "structure": {"cell": {"a": 3.931, "c": 3.835}, "sites": [["Nb", "1a", 0, 0, 0], ["Rh", "2e", 0, 0.5, 0.5], ["Pt", "1c", 0.5, 0.5, 0]], "relaxed_in": "r²SCAN", "starting_structure": "a calculated one from the Open Quantum Materials Database"}, "ground_state": {"method": "r²SCAN", "program": "dft", "energy_above_hull_meV_per_atom": 0, "magnetic_order": "none"}, "notes_on_the_results": {"notes": ["By Löwdin's projections in the DFT code, Pt's d orbitals hold 8.83 electrons, and dxy + dx²−y² − (dxz + dyz)/2 − dz² is −0.02, with z along the axis of Vzz. These counts move charge from anions to cations, so they compare only between sites with like neighbours, and to about 0.03 electron. A positive imbalance makes Vzz more positive, but uneven p orbitals, which aren't counted, often outweigh it.", "The gradient at Pt is what is left of large parts that cancel.", "At Nb and Rh, a coarser mesh of k-points may change the gradient by up to a quarter, or by 0.04 × 10²¹ V/m² where it is small."]}, "run_times": {"this_property": ["r²SCAN single point with electric field gradients (4 atoms, 16,464 k-points): 1.8 min on 4 vCPUs (Intel Xeon).", "r²SCAN single point with electric field gradients on a coarser k-mesh as a check (4 atoms, 6,656 k-points): 35 s on 4 vCPUs (Intel Xeon).", "r²SCAN single point (4 atoms, 3,528 k-points): 21 s on 4 vCPUs (AMD EPYC).", "Together these used 11 vCPU-minutes."]}}